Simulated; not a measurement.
{"step": "SiH3Cl* → SiH2Cl* + H*", "covered_by": "O*, 15 in the cell, or 12.1 a nm²", "face": "tetragonal MoSi₂(112)", "about": "Part of a network of reactions for the thermal atomic layer deposition of MoSi2 on itself. The slab was cut from the crystal at rev-vdW-DF2's lattice (a = 3.215, c = 7.867 Å), and is 8.3 Å thick, with its lowest 57% of atoms held and Si outermost. In rev-vdW-DF2 it had the lowest surface energy of 19 endings of 9 low-index faces that aren't polar, each in its smallest cell, at chemical potentials midway between those of the film's equilibria with its two neighbouring solids. In rev-vdW-DF2's tests of this slab with Cl, CO and an adatom, a finer k-mesh than the energies' moved an energy of adsorption by up to 0.02 eV (1.8%), a wider cell (where the site was the same) by 0.03 eV (2.3%), and more held layers by 0.09 eV (7.4%), where the percentages are of those energies' mean size. Its outer atoms shift off their symmetric places, in patterns that lie within 0.02 eV a cell of one another. The film is taken to be this form of the crystal, though it may grow in another, or be amorphous.", "method": "Plane-wave PAW DFT in our DFT code. rev-vdW-DF2 made the structures and vibrations, from starts that learned potentials proposed, and r²SCAN+rVV10, optB88-vdW and RPBE are single points on those structures. optB88-vdW is close kin to rev-vdW-DF2, so their agreement shows little. RPBE has no dispersion, so it binds large fragments too weakly, to the slab and to each other. A star marks what is adsorbed. Energies are electronic, with no zero-point energy unless they say so. PET-MAD ran with D3 dispersion. The slab is Mo24Si60, with its lowest 48 atoms held, in a cell of 1.24 nm² by 27.5 Å, with a dipole correction. Its k-mesh is 2×2 shifted for structures and 3×3 for energies, which are extrapolated from a Gaussian smearing of 0.2 eV. Each energy had a search for lower electronic states. rev-vdW-DF2's also tested for a magnet, and the other methods have spin only where it found one. In a bond or a structure the slab's atoms are marked (s) and the layer's (l), and z is from the slab's highest atom under the layer alone. Atoms count as bonded within 1.22 times the sum of their covalent radii plus 0.1 Å, and hollows of different stacking aren't told apart. Wavenumbers are with the slab held still, so by the reduced mass the stretch of a bond to one of its atoms is too low, by up to about half where that atom is much the lighter. The layer is held still too, so the stretch of a heavy atom's bond to one of its light atoms can be several times too low. The layer's copies are spectators, and whatever the equation names is added to them. Every structure has that same count, which stay whole on the slab but are arranged anew, and its energy is taken against the layer alone, as its own search arranged it, which needn't be the lowest way. What is added can squeeze the spectators into the rest of a small cell, which can cost more than on a wide face at this coverage. Only a metal atom that is added, bare or in a complex, may bond to spectators, and not if one of its ligands is their like. Any other bond to one counts as another species, and so as another step. Whether such a layer would form, or last at a process's temperature, isn't tested here. Each reactant and product is at its lowest found, in a cell of its own with the whole layer. But SiH3Cl* was sought by landing the free molecule, so a lower form may lie behind a barrier. A path may pass through such a form, and the values still count from the given one.", "the_layer_alone_in_rev-vdW-DF2": {"copies_by_their_bonds": {"O to 2 Si": 9, "O to 1 Mo and 2 Si": 6}, "it_rebuilds_the_face": "It moves atoms of the slab by up to about 1.5 Å."}, "search": "The learned potential PET-MAD began 18 scans and 40 guesses with the bonds half made, tried tops in 112 further arrangements of the spectators, and refined the lowest. DFT tried 1 of its lowest paths, and a lower one may exist. Moves between sites, of the spectators too, are taken to be faster than the step.", "known_errors": ["Against 15 barriers of small molecules on Ru, Rh, Ir and NiAl, derived from measurements (three are those of functionals that match molecular beams, one of them RPBE), the mean absolute error was 0.41 eV (46% of the mean size) in rev-vdW-DF2, 0.50 (55%) in r²SCAN+rVV10, 0.35 (39%) in optB88-vdW and 0.16 (18%) in RPBE. On average rev-vdW-DF2 put the 7 from the gas 0.56 eV (77%) too low, the 5 splittings on the surface 0.29 eV (31%) too low and the 3 recombinations 0.28 eV (22%) too high. In rev-vdW-DF2, 29 differences between them of over 0.2 eV (0.87 on average) were 58% off, and 86% had the right sign. So rev-vdW-DF2 missed our pass mark (0.2 eV and 25%, with differences under 50% off and 85% right in sign). RPBE met it. Trends between faces are barely tested. No measured case had a halogen, a precursor or a large ligand, or was on Mo or a silicide.", "That check is of clean faces. Among spectators only two values were checked, water's binding among O on Ru and CO's barrier to burning among O on Rh (with 0.44 of a layer, against the measured 0.5), and the mean absolute error was 0.18 eV (20% of the mean size) in rev-vdW-DF2, 0.33 (37%) in r²SCAN+rVV10, 0.18 (21%) in optB88-vdW and 0.27 (30%) in RPBE. These are too few for a pass.", "A lower arrangement may exist. A fragment that is no step's reactant has seldom had such a start.", "Of 161 random states and tops on covered faces, a search twice as long from another seed found one lower by over 0.1 eV for 29 (18%), by 1.12 eV at most, and only a higher one for 25. It found one for 1 of the 2 that had none.", "In 14 random cases with no spin in the narrower cells, VASP's r²SCAN+rVV10 gave the saddles' heights over their two ends within 0.008 eV of this program's on average (1.0% of their mean size), and 0.04 eV at worst."], "outcome": "The top is a saddle that was converged on DFT's forces, with a negative curvature along its mode. DFT relaxations from its two sides gave the structures before and after it. Those could stop at 0.05 eV/Å, so either may be a shelf and no true minimum.", "top_above_the_reactants_eV": {"covered": {"rev-vdW-DF2": 1.42, "r²SCAN+rVV10": 1.55, "optB88-vdW": 1.4, "RPBE": 1.42, "range": "0.15 eV, 10% of their mean size (0.15 eV without RPBE)"}, "clean": {"rev-vdW-DF2": 0.33, "r²SCAN+rVV10": 0.36, "optB88-vdW": 0.41, "RPBE": 0.34}}, "top_above_the_free_molecule_eV": {"covered": {"rev-vdW-DF2": 0.85, "r²SCAN+rVV10": 0.97, "optB88-vdW": 0.74, "RPBE": 1.51, "range": "0.77 eV, 76% of their mean size (0.23 eV without RPBE)", "signs": "agree"}, "clean": {"rev-vdW-DF2": -0.01, "r²SCAN+rVV10": 0.01, "optB88-vdW": 0.01, "RPBE": 0.48}}, "top_above_the_products_eV": {"covered": {"rev-vdW-DF2": 1.58, "r²SCAN+rVV10": 1.89, "optB88-vdW": 1.46, "RPBE": 1.45, "range": "0.44 eV, 28% of their mean size (0.43 eV without RPBE)"}, "clean": {"rev-vdW-DF2": 1.41, "r²SCAN+rVV10": 1.6, "optB88-vdW": 1.49, "RPBE": 1.44}}, "reaction_energy_eV": {"covered": {"rev-vdW-DF2": -0.16, "r²SCAN+rVV10": -0.34, "optB88-vdW": -0.06, "RPBE": -0.03, "range": "0.31 eV, 210% of their mean size (0.28 eV without RPBE)", "signs": "too near zero to tell"}, "clean": {"rev-vdW-DF2": -1.08, "r²SCAN+rVV10": -1.24, "optB88-vdW": -1.08, "RPBE": -1.09}}, "rise_of_the_top_from_the_clean_face_eV": {"rev-vdW-DF2": 0.87, "r²SCAN+rVV10": 0.96, "optB88-vdW": 0.73, "RPBE": 1.02, "range": "0.29 eV, 32% of their mean size (0.23 eV without RPBE)", "signs": "agree"}, "rates": {"about": "By transition-state theory, at kT/h over the highest in free energy of the top and the two sides, with no tunnelling, diffusion or count of equivalent paths. Where two fragments meet, a constant is per site, and is to be multiplied by both coverages. The adsorbate's atoms vibrate harmonically on a rigid slab, with imaginary modes and those under 50 cm⁻¹ raised to that, which understates the entropy of what is loosely bound. They leave out the layer's own vibrations and the entropy of its arrangements.", "°C": [200, 300, 400], "forward": {"rev-vdW-DF2_zero_point_change_to_the_top_eV": -0.09, "rev-vdW-DF2_prefactor_over_the_top_at_300_°C_per_s": "3.0e+12", "log10_rate_constant_per_s": {"rev-vdW-DF2": [-1.7, 0.8, 2.6], "r²SCAN+rVV10": [-3.1, -0.4, 1.6], "optB88-vdW": [-1.5, 0.9, 2.7], "RPBE": [-1.7, 0.8, 2.5], "range": [1.6, 1.3, 1.1], "range_without_RPBE": [1.6, 1.3, 1.1]}}, "backward": {"rev-vdW-DF2_zero_point_change_to_the_top_eV": -0.06, "rev-vdW-DF2_prefactor_over_the_top_at_300_°C_per_s": "2.1e+13", "log10_rate_constant_per_s": {"rev-vdW-DF2": [-2.9, 0.0, 2.0], "r²SCAN+rVV10": [-6.2, -2.7, -0.3], "optB88-vdW": [-1.6, 1.1, 2.9], "RPBE": [-1.5, 1.1, 3.0], "range": [4.7, 3.8, 3.3], "range_without_RPBE": [4.6, 3.8, 3.2]}}, "from_the_gas": {"about": "Of an ideal gas that is trapped at every collision, and then either leaves or takes this step, on 15 sites a nm². It assumes a free way to where the path begins, which may be a ready hole in the layer, so the real chance may be orders of magnitude lower.", "collisions_per_site_and_s_at_10_Pa": [9900.0, 9000.0, 8300.0], "log10_chance_per_collision_if_the_way_in_is_free": {"rev-vdW-DF2": [-12.2, -10.6, -9.4], "r²SCAN+rVV10": [-13.5, -11.6, -10.2], "optB88-vdW": [-11.0, -9.6, -8.5], "RPBE": [-19.2, -16.3, -14.2], "range": [8.2, 6.7, 5.7], "range_without_RPBE": [2.5, 2.0, 1.7]}}}, "in_rev-vdW-DF2": {"apart": {"SiH3Cl*": "Cl to 1 Si", "H*": "H to 1 Mo and 1 Si", "SiH2Cl*": "Si to 1 Si; Cl to 1 Si"}, "along_the_path": {"before": {"eV_against_the_top_on_the_structures_mesh": -1.19, "parting_Si1–H2_Å": 1.5, "bonded": "no bond to the slab"}, "top": {"eV_against_the_top_on_the_structures_mesh": 0.0, "parting_Si1–H2_Å": 1.79, "bonded": "Si to 1 Si; H to 1 Si"}, "after": {"eV_against_the_top_on_the_structures_mesh": -0.85, "parting_Si1–H2_Å": 2.94, "bonded": "Si to 1 Si; H to 1 Si"}}, "at_the_top": {"bonds_to_the_slab_Å": {"Si1–Si(s)": [2.82], "H2–Si(s)": [1.65]}, "own_bonds_Å": {"Si1–H2": 1.79, "Si1–H3": 1.51, "Si1–H4": 1.49, "Si1–Cl5": 2.06}, "bader_charge_e": -0.28, "bader_charges_e": {"Si1": 2.21, "H2": -0.58, "H3": -0.58, "H4": -0.61, "Cl5": -0.72}, "work_function_eV": {"the_layer_alone": 5.82, "with_it": 5.79}, "wavenumbers_cm-1": "487i 35 54 91 162 198 512 535 620 701 830 938 1366 2036 2168", "to_the_nearest_spectators_Å": ["H2–O(l) 2.48", "H2–O(l) 2.80", "Si1–O(l) 3.15"], "structure_Å": "Si1 0.00 0.00 2.20; H2 0.21 -1.43 1.14; H3 -0.18 1.49 2.32; H4 -1.20 -0.63 2.81; Cl5 1.71 -0.46 3.26; Si(s) 0.96 1.20 -0.16; Si(s) 0.05 -2.17 -0.32; O(l) -1.71 -2.01 -0.32; O(l) -0.07 -3.89 -0.16; O(l) -2.58 0.45 0.45"}}, "notes": ["SiH3Cl* is bound differently on the clean face (no bond to the slab), so the two faces' values are of unlike states."], "doubts": ["Some of these results are doubtful; see the notes after them."], "notes_on_the_results": {"doubts": ["SiH3Cl*, with the layer, moves an atom of the slab by about 1.44 Å, so it doesn't simply lie on the face as that was cut.", "H*, with the layer, moves an atom of the slab by about 1.48 Å, so it doesn't simply lie on the face as that was cut.", "SiH2Cl*, with the layer, moves an atom of the slab by about 1.46 Å, so it doesn't simply lie on the face as that was cut.", "In rev-vdW-DF2 1 of 5 starts of SiH2Cl* on the clean face didn't stay as they were. The lowest of those became SiHCl* + H*, 0.42 eV below the given state, which may be short-lived.", "The top, with the layer, moves an atom of the slab by about 1.47 Å, so it doesn't simply lie on the face as that was cut."]}, "run_times": ["a search for a fragment's layers with the learned potential PET-MAD (105 atoms): 2,355 s on 16 vCPUs (AMD EPYC).", "anneals by molecular dynamics, and relaxations with a learned potential, and not DFT (99 atoms): 109 s on one shared H100.", "relaxations with a learned potential, and not DFT (99 atoms): 1 s on one shared H100.", "rev-vdW-DF2 relaxation of a slab in our DFT code, 5 runs (99 atoms): 56 to 125 s each on 16 vCPUs (AMD EPYC).", "rev-vdW-DF2 single point on a slab in our DFT code, with a search for lower electronic states, 4 runs (99 to 104 atoms): 34 to 571 s each on 16 vCPUs (AMD EPYC, Intel Xeon).", "a search for a fragment's poses with the learned potential PET-MAD (89 atoms): 198 s on 16 vCPUs (AMD EPYC).", "a search for a step's saddles with the learned potential PET-MAD, 2 runs (89 to 104 atoms): 973 to 2,248 s each on 16 vCPUs (AMD EPYC, Intel Xeon).", "a search for a fragment's poses among spectators with the learned potential PET-MAD (104 atoms): 589 s on 16 vCPUs (AMD EPYC).", "rev-vdW-DF2 search for a saddle and its ends in our DFT code, with the learned potential PET-MAD choosing the steps (104 atoms): 759 s on 16 vCPUs (Intel Xeon).", "r²SCAN+rVV10 single point on a slab in our DFT code, with a search for lower electronic states, 2 runs (99 to 104 atoms): 184 to 238 s each on 16 vCPUs (AMD EPYC).", "optB88-vdW single point on a slab in our DFT code, with a search for lower electronic states, 2 runs (99 to 104 atoms): 49 to 73 s each on 16 vCPUs (AMD EPYC).", "RPBE single point on a slab in our DFT code, with a search for lower electronic states, 2 runs (99 to 104 atoms): 50 to 71 s each on 16 vCPUs (AMD EPYC, Intel Xeon).", "rev-vdW-DF2 force constants of an adsorbate by finite differences in our DFT code (104 atoms): 454 s on 16 vCPUs (AMD EPYC)."]}